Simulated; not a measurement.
{"formula": "CoSb(PO4)2", "space_group": "P-1", "property": "refractive index and optical absorption", "method": {"name": "r²SCAN+U by independent particles, moved to HSE06's gap, without excitons, local fields, phonons or spin–orbit coupling", "program": "dft", "known_error": "We have no test on magnets, and in our tests on 54 other crystals with direct gaps over 1.2 eV, it missed the refractive index measured below the gap by 3% on average."}, "notes": ["In a magnet one shift for all transitions is crude, and those within an ion's own shell, which colour many such crystals, are missing. If p, d or f levels of Sb form a band edge, spin–orbit coupling mixes them, which can brighten a weak or forbidden transition, though not one that parity forbids, and can shrink the spread between polarisations.", "The onsets share the error of HSE06's gap. In our tests on 44 magnetic insulators of 3d metals, HSE06 missed the measured gap, mostly an edge of absorption, by 0.7 eV on average, and was usually too wide.", "Coordinates of k are in the reciprocal axes of the conventional cell.", "The remaining notes are on the crystal's structure and ground state.", "In our tests on oxides, the gap in r²SCAN with a U missed measured ones by 0.5 eV on average, and was about as often too wide as too narrow.", "r²SCAN+U can choose the wrong magnetic order, or give one to a crystal that really has none."], "caution": "The crystal's structure or ground state is in some doubt; see the notes after the results.", "values": {"refractive_index_at_long_wavelengths": 1.79, "electronic_permittivity": 3.2, "refractive_index_at_589_nm": 1.82, "refractive_index_at_589_nm_by_polarisation": {"at 38° from a": 1.79, "at 13° from c": 1.84, "at 43° from b": 1.84}, "birefringence_at_long_wavelengths": 0.045, "birefringence_at_589_nm": 0.048, "abbe_number": 30, "onset_of_direct_absorption_at_1_per_μm_eV": 3.26, "onset_above_band_gap_eV": 0.23, "onset_of_direct_absorption_at_10_per_μm_eV": 5.43, "direct_absorption_at_589_nm_per_μm": 0, "efficiency_of_an_ideal_solar_cell_0.5_μm_thick_by_direct_absorption_percent": 2.2}, "structure": {"cell": {"a": 4.863, "b": 9.871, "c": 12.564, "alpha": 89.55, "beta": 89.64, "gamma": 82.71}, "sites": [["Co", "2i", 0.1541, 0.2946, 0.115], ["Co", "2i", 0.1046, 0.2787, 0.6722], ["Sb", "2i", 0.2779, 0.824, 0.1054], ["Sb", "2i", 0.438, 0.7942, 0.6251], ["P", "2i", 0.0967, 0.3954, 0.369], ["P", "2i", 0.1873, 0.3963, 0.8815], ["P", "2i", 0.2765, 0.9205, 0.8576], ["P", "2i", 0.3548, 0.9103, 0.3888], ["O", "2i", 0.0941, 0.5457, 0.3683], ["O", "2i", 0.1403, 0.5499, 0.8766], ["O", "2i", 0.1079, 0.6537, 0.1201], ["O", "2i", 0.1957, 0.8427, 0.3052], ["O", "2i", 0.2001, 0.6436, 0.6264], ["O", "2i", 0.1307, 0.8296, 0.9364], ["O", "2i", 0.2751, 0.3184, 0.2745], ["O", "2i", 0.2836, 0.3265, 0.4611], ["O", "2i", 0.2064, 0.8695, 0.7422], ["O", "2i", 0.2337, 0.871, 0.5007], ["O", "2i", 0.1501, 0.0691, 0.8686], ["O", "2i", 0.3503, 0.3353, 0.9797], ["O", "2i", 0.2976, 0.0692, 0.3757], ["O", "2i", 0.3505, 0.3317, 0.7854], ["O", "2i", 0.3369, 0.1256, 0.6131], ["O", "2i", 0.4142, 0.1021, 0.1259]], "relaxed_in": "r²SCAN+U (U = 2.3 eV on Co)", "starting_structure": "a calculated one from the Materials Project"}, "ground_state": {"method": "r²SCAN+U", "program": "dft", "energy_above_hull_meV_per_atom": 60, "magnetic_order": "ferrimagnetic", "kind_of_order_is_decided_in_this_method": false}, "notes_on_the_results": {"notes": ["Every transition is moved up by 0.82 eV, which makes the least direct gap 3.08 eV, as in HSE06. The band gap in HSE06 is 3.03 eV, and without a phonon or the flip of a spin nothing is absorbed between the two.", "The transition across r²SCAN+U's least direct gap, at the zone-boundary point k = (0, 0, 0.5), is forbidden or nearly so: its Kane energy 2|p|²/m is under 0.01 eV. The first transition at that point whose mean Kane energy is 1 eV or more lies 2.75 eV higher.", "Some polarisation reaches 1 per μm at 3.15 eV, and at 4.57 eV all of them do, a spread of 1.42 eV. The first polarisation lies at 21° from c and the last at 23° from a, 77° apart.", "Up to 10 eV, the mean ε₂, smoothed by 0.1 eV, has a peak of 2.7 at 6.6 eV.", "Sunlight (AM1.5G) offers 1.7 mA/cm² above the band gap of 3.03 eV, of which a film 500 nm thick on a mirror, with no reflection at its front, absorbs 0.9 by direct transitions. With only the radiative loss of a perfect absorber with that gap, a film's efficiency would be 2.2%.", "The remaining notes are on the crystal's structure and ground state.", "The crystal's relaxation moved far from the starting structure.", "The magnetic order is undecided, since the lowest states are too close to rank with confidence."]}, "run_times": {"this_property": ["HSE06 single point with band energies (48 atoms, 20 k-points, bands at 9 k-points, spin-polarised): 3.0 min on 32 vCPUs (AMD EPYC).", "r²SCAN+U single point with independent-particle optics (48 atoms, 64 k-points, 333 bands, k·p interpolation between the k-points, spin-polarised): 4.2 min on 16 vCPUs (AMD EPYC).", "r²SCAN+U single point with independent-particle optics (48 atoms, 64 k-points, 1 k-point for the optics, 86 empty bands, spin-polarised): 5.1 min on 16 vCPUs (AMD EPYC).", "Together these used 4.1 vCPU-hours."]}}